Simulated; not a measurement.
{"formula": "GdAuSe2", "space_group": "P-42_1m", "property": "orbital make-up of the electronic states", "method": {"name": "r²SCAN, with Löwdin's projections of the states", "program": "our DFT code", "known_error": "In our tests on 61 crystals, our DFT code and VASP agreed within 0.05 eV on a centre and 1 point on a share nine times in ten, but another choice of orbitals often changes a share by 10 to 60% of itself, and typically moves a centre by 0.1 eV, or by 0.3 for an early metal's d and 0.7 for a metal's p."}, "notes": ["Our DFT code projects the states on free atoms' orbitals, made orthogonal by Löwdin's method, and our own script averages over energy, so counts and shares are approximate.", "A shell's centre is the mean energy of the middle 80% of its filled states, over all its element's atoms, and its marks are the means around their 10% and 90% points. Its count includes its share of the bonds, so a formally empty shell has one too.", "r²SCAN puts Gd's filled 4f states about 3 eV too high, and its empty ones too low.", "Energies are from the valence-band top, and states are counted down to −12 eV, or −17 for Gd 5d and Se 4p. A shell may have gaps between its marks, so its centre is a mean and needn't be a level. Weight in a distant band can pull a mark far out, and the centre too.", "The shares of the highest filled and the lowest empty state are means over any states that are degenerate with them. Those within 0.3 eV can differ, since a flatter band nearby can outweigh that state.", "The d shell of Gd is wide enough to take in part of the neighbours' states, so its weight in the filled states can be too high.", "These states are calculated without spin–orbit coupling, which would split Au 5d, Gd 4f and Se 4p.", "The remaining notes are on the crystal's structure and ground state.", "r²SCAN can choose the wrong magnetic order, or give one to a crystal that really has none."], "caution": "Some of these results are doubtful; see the notes after them.", "structure": {"cell": {"a": 6.609, "c": 4.517}, "sites": [["Gd", "2c", 0, 0.5, 0.1935], ["Au", "2a", 0, 0, 0], ["Se", "4e", 0.2001, 0.7001, 0.7149]], "relaxed_in": "r²SCAN", "starting_structure": "a calculated one from the Alexandria database"}, "values": {"filled_shells": {"Gd 5d": {"electrons_per_atom": 1.9, "centre_eV": null, "lower_mark_eV": null, "upper_mark_eV": -1.0}, "Gd 4f": {"electrons_per_atom": 7.1, "centre_eV": -5.05, "lower_mark_eV": -5.1, "upper_mark_eV": -4.9}, "Au 5d": {"electrons_per_atom": 9.7, "centre_eV": -3.45, "lower_mark_eV": -4.7, "upper_mark_eV": -1.4}, "Se 4p": {"electrons_per_atom": 4.6, "centre_eV": -2.81, "lower_mark_eV": -4.9, "upper_mark_eV": -0.7}}, "shares_within_0.3_eV_of_the_valence_band_top_percent": {"Se 4p": 66, "Au 5d": 24, "Gd 5d": 4, "Gd 4f": 2, "the rest": 3}, "shares_within_0.3_eV_of_the_conduction_band_bottom_percent": {"Se 4p": 26, "Gd 5d": 19, "Gd 4f": 4, "Au 5d": 3, "the rest": 48}, "shares_of_the_highest_filled_state_percent": {"Se 4p": 72, "Au 5d": 22, "Gd 4f": 2, "Gd 5d": 1, "the rest": 3}, "shares_of_the_lowest_empty_state_percent": {"Se 4p": 24, "Gd 5d": 15, "Au 5d": 4, "Gd 4f": 3, "the rest": 54}}, "ground_state": {"method": "r²SCAN", "program": "our DFT code", "energy_above_hull_meV_per_atom": 83, "magnetic_order": "antiferromagnetic"}, "notes_on_the_results": {"notes": ["Part of Gd 5d lies far down, among the s bands, which pull its lower mark down to −11.4 eV, and can pull its centre too, which comes out at −3.62 eV, so neither is given as a value.", "The rest of the states lies in shells that aren't named, such as most elements' outer s, or in no orbital, as between the atoms. At the conduction-band bottom it is so large that the named shells are a poor description. Most metals' empty p shells aren't projected on, so their neighbours' counts and shares take in part of that weight.", "The remaining notes are on the crystal's structure and ground state.", "Another structure of this formula, one built by analogy with a form of GdCuSe₂, in space group Pbcm, lies 18 meV per atom below the crystal.", "At its size, the gap in r²SCAN is typically 20 to 40% too narrow, by our tests, and can be under half the real one."]}, "run_times": {"this_property": ["Our DFT code, r²SCAN single point with density of states (16 atoms, 5×5×5 k-mesh, 9×9×9 k-mesh for the density of states, spin-polarised): 3.2 min on 16 vCPUs (Intel Xeon)."]}}